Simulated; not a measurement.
{"formula": "BaPtSn2", "space_group": "R-3m", "property": "plasma frequency and Fermi velocity", "method": {"name": "r²SCAN", "program": "The DFT code and BoltzTraP2 26.3.1", "known_error": "In our tests on 28 metals, its plasma frequencies missed the measured ones by 13% in the median and were mostly too high, most of all in the magnets Fe and FeSn, at 1.7 and 2.6 times the measured."}, "notes": ["BoltzTraP2 interpolated the bands from 213 irreducible k-points. The sums over the Fermi surface are at 300 K, without spin–orbit coupling. The plasma frequency is Drude's, unscreened. All electrons are taken to have one mean free path λ, which isn't calculated. Correlations that make electrons heavier are left out."], "values": {"plasma_frequency_eV": 4.24, "rms_fermi_velocity_1e5_m_per_s": 7.49, "resistivity_times_mean_free_path_1e-16_ohm_m2": 20.9, "lowest_plasma_frequency_eV": 2.98, "highest_plasma_frequency_eV": 4.75, "resistivity_times_mean_free_path_along_best_axis_1e-16_ohm_m2": 16.9, "resistivity_times_mean_free_path_along_worst_axis_1e-16_ohm_m2": 40.3}, "structure": {"cell": {"a": 4.534, "c": 19.206}, "sites": [["Ba", "3a", 0, 0, 0], ["Pt", "3b", 0, 0, 0.5], ["Sn", "6c", 0, 0, 0.2131]], "relaxed_in": "r²SCAN", "starting_structure": "a calculated one from the Alexandria database"}, "ground_state": {"method": "r²SCAN", "program": "dft", "energy_above_hull_meV_per_atom": 24, "magnetic_order": "none"}, "notes_on_the_results": {"notes": ["The plasma frequency is 4.75 eV in the ab plane and 2.98 along c, with a root mean square of 4.24. On their own k-mesh, these sums have 0.35 states per eV and atom at the Fermi level.", "The resistivity times λ is 16.9 × 10⁻¹⁶ Ω m² in the ab plane and 40.3 along c, with a harmonic mean of 20.9.", "The remaining notes are on the crystal's structure and ground state.", "Another structure of this formula, one from Alexandria in space group Cmcm, lies 23 meV per atom below the crystal."]}, "run_times": {"this_property": ["r²SCAN single point with band energies, 3 runs (4 atoms, 392 k-points): from 10 s (bands at 320 k-points) to 24 s (bands at 213 k-points) on 4 vCPUs, summing to 55 s.", "BoltzTraP2, band interpolation and Boltzmann transport, 2 runs (4 atoms, 4 bands): 8 s (80 irreducible k-points) and 8 s (213 irreducible k-points) on 4 vCPUs (AMD EPYC).", "Together these used 4.7 vCPU-minutes."]}}